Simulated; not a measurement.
{"formula": "CaNiIrSi2", "space_group": "I-4m2", "property": "magnetic ground state among collinear orders", "method": {"name": "r²SCAN", "program": "dft", "known_error": "On metals of V to Ni other than oxides and halides in our tests, it told rightly whether a magnet has a net moment or is an antiferromagnet in 82 of 96, made strong magnets' net moments 14% too large on average, and gave moments to 13 of 22 that have no magnetic order. Its competing phases and elements may have used any of our builds. Put on one zero, their energies agreed within 0.13 meV per atom in nine of ten, but about one magnetic run in fifty ended in another state."}, "notes": ["The moments are spins alone, and a site's is that within a sphere whose radius is about 0.4 of its atom's shortest bond.", "The values with spin–orbit coupling rest on a further run, with no atom moved and the spins started along c. All the others leave it out.", "Plain r²SCAN's moments in the antiferromagnetic metals that we tested were about right where the measured ones are large, but 1 to 2 μB too high where those are about 2 μB or less. Plain r²SCAN also gives moments, small or large, to many metals that have no magnetic order."], "caution": "Some of these results are doubtful; see the notes after them.", "structure": {"cell": {"a": 3.985, "c": 10.04}, "sites": [["Ca", "2a", 0, 0, 0], ["Ni", "2c", 0, 0.5, 0.25], ["Ir", "2d", 0, 0.5, 0.75], ["Si", "4e", 0, 0, 0.3748]], "relaxed_in": "r²SCAN", "starting_structure": "a calculated one, made by putting other elements into a structure from the Materials Project or the Crystallography Open Database and relaxing it with the learned potential PET-OMat"}, "values": {"magnetic_order": "antiferromagnetic", "kind_of_order_is_decided_in_this_method": false, "net_moment_μB_per_formula_unit": 0.0, "site_moments_μB": {"Ni": [0.3, -0.3]}, "with_spin_orbit": {"sizes_of_spin_moments_μB": {"Ni": 0.28}}, "without_it_on_the_same_k_points": {"sizes_of_spin_moments_μB": {"Ni": 0.3}}, "list_of_orders": [{"order": "the ground state's order (spins opposed in all of the Ni–Ni pairs at 3.98 Å and half at 5.76 Å)", "energy_meV_per_magnetic_atom": -1.3}, {"order": "parallel spins", "energy_meV_per_magnetic_atom": 0}, {"order": "spins opposed in none of the Ni–Ni pairs at 3.98 Å and all at 5.76 Å", "energy_meV_per_magnetic_atom": 1.6}, {"order": "no moments", "energy_meV_per_magnetic_atom": 6.7}]}, "ground_state": {"method": "r²SCAN", "program": "dft", "energy_above_hull_meV_per_atom": 21}, "notes_on_the_results": {"notes": ["By their coarse meshes of k-points, the list's energies can be several meV off.", "The magnetic order is undecided, since the lowest states are too close to rank with confidence. One of them has a net moment of 0.4 μB per formula unit, and the values are for another. Spins are opposed in all of the Ni–Ni pairs at 3.98 Å and in none at 5.64 Å. The spins form alternating (110) layers, 2.8 Å apart. DFT often gives a metal weak moments that the real one lacks, so this one's may not be real.", "This is the lowest state found from five collinear starts. The list's distances and energies, per Ni, are from rougher runs with fewer k-points, on the structure relaxed from parallel spins. With the full k-points, and relaxed only where that promised a gain, this state lies 0.3 meV per Ni below parallel spins. Relaxing this order promised next to no gain, so its structure is the one to which the parallel start relaxed."]}}